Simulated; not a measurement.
{"formula": "W3Mo", "space_group": "Immm", "property": "electric field gradients and quadrupole couplings", "method": {"name": "r²SCAN", "program": "dft", "known_error": "In our tests on 74 crystals, 83 quadrupole couplings of various elements lay typically 10% from the measured ones, and within 25% four times in five, though small ones can be far off."}, "notes": ["Spin–orbit coupling is left out, which can move the gradients at and beside W. In our tests it moved some heavy elements' by next to nothing, and Bi's in Bi₂Se₃ by over half."], "caution": "Some of these results are doubtful; see the notes after them.", "values": {"sites": null}, "structure": {"cell": {"a": 3.164, "b": 4.476, "c": 8.95}, "sites": [["W", "2a", 0, 0, 0], ["W", "4j", 0.5, 0, 0.2501], ["Mo", "2c", 0.5, 0.5, 0]], "relaxed_in": "r²SCAN", "starting_structure": "a calculated one from the Alexandria database"}, "ground_state": {"method": "r²SCAN", "program": "dft", "energy_above_hull_meV_per_atom": 2, "magnetic_order": "none"}, "notes_on_the_results": {"notes": ["The gradients are for atoms at rest. Vzz is the tensor's principal value of largest size, in 10²¹ V/m², and η its asymmetry. C_Q is the size of eQVzz/h, for ⁹⁵Mo, which has spin 5/2 and Q = −22 mb (Stone, IAEA, INDC(NDS)-0833, 2021). A site's number counts its element's sites in the structure's order. None is given as a value, since a gradient at Mo didn't settle.", "The gradient at Mo didn't settle, since its Vzz of about +0.05 changes by 0.06 on a coarser mesh of k-points.", "Vzz at other sites: W1 −4.04, W2 +2.15.", "At another element's site that isn't called unsure, a coarser mesh of k-points may change the gradient by up to a quarter, or by 0.04 × 10²¹ V/m² where it is small."]}, "run_times": {"this_property": ["r²SCAN single point with electric field gradients, 2 runs (4 atoms): 11 s (6,561 k-points) and 15 s (16,464 k-points) on 16 vCPUs (AMD EPYC)."]}}